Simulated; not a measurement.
{"formula": "MgSiP2", "space_group": "Pna2_1", "property": "phonon spectrum", "method": {"name": "harmonic phonons by finite displacements in r²SCAN", "program": "The DFT code for the forces and phonopy 4.13 for the interpolation, with our own scripts for the force constants and sums", "known_error": "In our tests of r²SCAN on insulators without moments, the highest optical frequency at Γ, without any longitudinal shift, was typically 1.3% from the measured one (91 crystals) and the entropy at 298 K 1.2% (62), with nine in ten within about 6 and 4%, but one soft polar mode was 30% too low."}, "notes": ["The force constants are from frozen waves at 8 distinct wavevectors, on a superlattice that is at least 12 Å across.", "The LO–TO splitting is from Born charges and ε∞ found by perturbation theory with r²SCAN.", "The optical frequencies at Γ are without the shift of the longitudinal modes.", "The sums over the modes are given whether or not the crystal survives to each temperature, and leave out anharmonicity and thermal expansion.", "An instability between the calculated wavevectors could be missed, as could a weak one to a uniform strain.", "The Debye temperature is that of a Debye spectrum with the same mean frequency, and can lie far from the usual one, which rests on the sound waves.", "The dispersion's lines are in the reciprocal axes of the conventional cell, and run from Γ up to the wave that doubles the primitive cell. A point with * is interpolated, which is least sure for the lowest branches, and can make a real mode imaginary. At ζ = 0 the longitudinal modes have their shift for that direction.", "Wavevectors q are in the reciprocal axes of the conventional cell.", "The remaining notes are on the crystal's structure and ground state.", "The gap in r²SCAN is typically 20 to 30% too narrow, by our tests."], "values": {"has_imaginary_modes": false, "highest_frequency_cm-1": 532, "optical_frequencies_at_gamma_cm-1": [98, 100, 100, 128, 144, 145, 152, 153, 168, 173, 177, 179, 201, 213, 242, 248, 261, 282, 309, 311, 312, 318, 331, 331, 333, 336, 338, 342, 342, 346, 371, 375, 382, 439, 449, 451, 453, 454, 472, 473, 478, 486, 486, 493, 499], "highest_longitudinal_frequency_at_gamma_cm-1": 532, "frequencies_at_zone_boundary_cm-1": {"q = (0, 0, 1/2)": [77, 77, 87, 87, 105, 105, 112, 112, 131, 131, 147, 147, 180, 180, 182, 182, 206, 206, 278, 278, 304, 304, 315, 315, 327, 327, 332, 332, 338, 338, 350, 350, 370, 370, 384, 384, 447, 447, 466, 466, 467, 467, 477, 477, 487, 487, 498, 498], "q = (0, 1/2, 0)": [82, 82, 86, 86, 118, 118, 141, 141, 150, 150, 173, 173, 182, 182, 188, 188, 204, 204, 233, 233, 293, 293, 299, 299, 321, 321, 333, 333, 338, 338, 349, 349, 369, 369, 378, 378, 441, 441, 450, 450, 465, 465, 473, 473, 488, 488, 520, 520], "q = (1/2, 0, 0)": [85, 85, 88, 88, 100, 100, 118, 118, 136, 136, 158, 158, 181, 181, 193, 193, 198, 198, 268, 268, 294, 294, 307, 307, 328, 328, 332, 332, 337, 337, 345, 345, 361, 361, 383, 383, 441, 441, 459, 459, 473, 473, 485, 485, 489, 489, 500, 500], "q = (1/2, 1/2, 0)": [93, 93, 103, 103, 115, 115, 125, 125, 147, 147, 163, 163, 196, 196, 201, 201, 211, 211, 224, 224, 265, 265, 315, 315, 315, 315, 332, 332, 342, 342, 343, 343, 375, 375, 377, 377, 443, 443, 456, 456, 467, 467, 483, 483, 494, 494, 504, 504], "q = (0, 1/2, 1/2)": [93, 93, 103, 103, 112, 112, 119, 119, 149, 149, 153, 153, 190, 190, 192, 192, 211, 211, 230, 230, 274, 274, 327, 327, 330, 330, 333, 333, 339, 339, 343, 343, 380, 380, 383, 383, 445, 445, 459, 459, 464, 464, 479, 479, 488, 488, 506, 506], "q = (1/2, 0, 1/2)": [99, 99, 99, 99, 123, 123, 123, 123, 134, 134, 134, 134, 160, 160, 160, 160, 234, 234, 234, 234, 320, 320, 320, 320, 332, 332, 332, 332, 341, 341, 341, 341, 375, 375, 375, 375, 464, 464, 464, 464, 473, 473, 473, 473, 494, 494, 494, 494], "q = (1/2, 1/2, 1/2)": [102, 102, 105, 105, 123, 123, 130, 130, 149, 149, 152, 152, 162, 162, 163, 163, 247, 247, 250, 250, 278, 278, 280, 280, 331, 331, 332, 332, 339, 339, 348, 348, 384, 384, 387, 387, 457, 457, 465, 465, 467, 467, 475, 475, 492, 492, 500, 500]}, "dispersion_cm-1": {"(ζ, 0, 0)": {"ζ = 0": [0, 0, 0, 98, 100, 101, 128, 144, 145, 152, 153, 168, 173, 177, 179, 201, 213, 243, 248, 261, 282, 310, 311, 311, 318, 331, 331, 333, 338, 342, 343, 346, 350, 371, 381, 382, 439, 449, 451, 454, 454, 472, 478, 486, 486, 493, 495, 508], "ζ = 1/4*": [43, 51, 86, 101, 107, 113, 122, 127, 133, 144, 153, 156, 159, 161, 189, 198, 210, 248, 259, 261, 277, 301, 310, 319, 326, 326, 332, 333, 333, 341, 342, 344, 352, 369, 381, 383, 439, 448, 451, 457, 467, 472, 479, 486, 486, 494, 495, 505], "ζ = 1/2": [85, 85, 88, 88, 100, 100, 118, 118, 136, 136, 158, 158, 181, 181, 193, 193, 198, 198, 268, 268, 294, 294, 307, 307, 328, 328, 332, 332, 337, 337, 345, 345, 361, 361, 383, 383, 441, 441, 459, 459, 473, 473, 485, 485, 489, 489, 500, 500]}, "(0, ζ, 0)": {"ζ = 0": [0, 0, 0, 98, 100, 101, 128, 144, 145, 152, 153, 168, 173, 177, 179, 201, 213, 242, 248, 261, 282, 309, 311, 318, 320, 331, 331, 333, 336, 338, 342, 346, 350, 371, 375, 382, 440, 449, 451, 453, 454, 472, 473, 478, 486, 486, 499, 532], "ζ = 1/4*": [43, 44, 76, 105, 108, 120, 120, 140, 144, 148, 161, 169, 175, 182, 191, 200, 207, 212, 246, 255, 281, 301, 304, 308, 323, 326, 332, 333, 336, 339, 345, 349, 360, 371, 376, 381, 439, 448, 449, 452, 456, 472, 472, 474, 487, 487, 507, 529], "ζ = 1/2": [82, 82, 86, 86, 118, 118, 141, 141, 150, 150, 173, 173, 182, 182, 188, 188, 204, 204, 233, 233, 293, 293, 299, 299, 321, 321, 333, 333, 338, 338, 349, 349, 369, 369, 378, 378, 441, 441, 450, 450, 465, 465, 473, 473, 488, 488, 520, 520]}, "(0, 0, ζ)": {"ζ = 0": [0, 0, 0, 98, 100, 101, 128, 144, 145, 152, 153, 168, 173, 177, 179, 201, 213, 242, 248, 261, 282, 309, 311, 312, 319, 331, 331, 336, 338, 342, 343, 346, 350, 371, 375, 382, 439, 449, 453, 454, 461, 472, 473, 478, 486, 493, 499, 515], "ζ = 1/4*": [44, 51, 93, 99, 99, 110, 120, 129, 129, 131, 142, 162, 162, 180, 183, 185, 194, 265, 269, 271, 280, 296, 314, 317, 326, 327, 331, 337, 338, 342, 345, 347, 355, 375, 379, 387, 442, 452, 454, 462, 465, 471, 474, 475, 487, 490, 497, 510], "ζ = 1/2": [77, 77, 87, 87, 105, 105, 112, 112, 131, 131, 147, 147, 180, 180, 182, 182, 206, 206, 278, 278, 304, 304, 315, 315, 327, 327, 332, 332, 338, 338, 350, 350, 370, 370, 384, 384, 447, 447, 466, 466, 467, 467, 477, 477, 487, 487, 498, 498]}}, "density_of_states": {"bin_width_cm-1": 40, "percent_of_modes": [0, 2, 11, 11, 10, 3, 5, 7, 17, 8, 0, 16, 9, 0]}, "mean_frequency_cm-1": 295, "mean_frequency_by_element_cm-1": {"Mg": 245, "Si": 351, "P": 292}, "debye_temperature_of_the_mean_frequency_K": 566, "widest_gap_cm-1": 49, "branch_groups": [{"branches": 36, "range_cm-1": [0, 390], "kinetic_energy_percent": {"P": 52, "Mg": 33, "Si": 15}}, {"branches": 12, "range_cm-1": [439, 532], "kinetic_energy_percent": {"Si": 56, "P": 44}}], "zero_point_energy_meV_per_atom": 54.8, "vibrational_free_energy_meV_per_atom": {"50 K": 55, "100 K": 53, "200 K": 43, "298 K": 24, "600 K": -71, "1000 K": -254}, "vibrational_entropy_J_per_K_mol_atoms": {"50 K": 1.3, "100 K": 5.2, "200 K": 14.3, "298 K": 21.9, "600 K": 37.6, "1000 K": 49.9}, "isochoric_heat_capacity_J_per_K_mol_atoms": {"50 K": 3.2, "100 K": 8.9, "200 K": 17.1, "298 K": 20.7, "600 K": 23.7, "1000 K": 24.5}, "isochoric_specific_heat_at_298_K_J_per_g_K": 0.724, "mean_on_site_force_constant_N_per_m": {"Mg": 101, "Si": 240, "P": 188}, "rms_displacement_along_one_axis_at_298_K_Å": {"Mg": 0.107, "Si": 0.082, "P": 0.089}, "rms_displacement_along_one_axis_at_0_K_Å": {"Mg": 0.06, "Si": 0.049, "P": 0.05}, "rms_displacement_by_axis_at_298_K_Å": {"Mg": {"a": 0.111, "b": 0.101, "c": 0.109}, "Si": {"a": 0.082, "b": 0.083, "c": 0.082}, "P": {"a": 0.094, "b": 0.086, "c": 0.088}}}, "structure": {"cell": {"a": 6.574, "b": 8.04, "c": 6.349}, "sites": [["Mg", "4a", 0.0881, 0.1205, 0], ["Si", "4a", 0.0694, 0.626, 0.0038], ["P", "4a", 0.0524, 0.6072, 0.3593], ["P", "4a", 0.1029, 0.1458, 0.3997]], "relaxed_in": "r²SCAN", "starting_structure": "a calculated one from the Alexandria database"}, "ground_state": {"method": "r²SCAN", "program": "dft", "energy_above_hull_meV_per_atom": 0, "magnetic_order": "none"}, "notes_on_the_results": {"notes": ["The zone's boundary is listed only where a wave doubles the cell. The softest mode there has 55% of its kinetic energy on P, 27% on Mg and 18% on Si, and moves the atoms mostly along a."]}, "run_times": {"this_property": ["r²SCAN single point (16 atoms, 64 k-points): 17 s on 4 vCPUs (AMD EPYC).", "r²SCAN single point, 108 runs: from 7 s (16 atoms, 64 k-points) to 23 s (32 atoms, 32 k-points) on 16 vCPUs (AMD EPYC), summing to 26 min.", "r²SCAN DFPT permittivity and Born charges with their ground state (16 atoms, 48 k-points, 180-point k-mesh for the density and further k-points of its own for the field's response): 44 s on 16 vCPUs (AMD EPYC).", "phonopy, phonon spectrum and thermal properties from given force constants (16 atoms): 3 s on 4 vCPUs (AMD EPYC).", "phonopy, phonon density of states from given force constants (16 atoms): 3 s on 4 vCPUs (AMD EPYC).", "phonopy, phonon dispersion from given force constants (16 atoms): 2 s on 4 vCPUs (AMD EPYC).", "Together these used 7.0 vCPU-hours."]}}